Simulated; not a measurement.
{"formula": "Zn3BeTe4", "space_group": "I-42m", "property": "point defect", "of": {"defect": "interstitial H"}, "method": {"name": "HSE06 supercell at one k-point, with the atoms held where r²SCAN+rVV10 left them after a search in PBEsol, and corrected for its size", "program": "VASP 6.6.1, with our DFT code for the band gap and the permittivities, and pydefect 0.10.1 for the correction", "known_error": "Hydrogen's levels were 0.09 eV from measured ones on average in eight semiconductors."}, "notes": ["Charges from +1 to −1 were calculated, in a supercell of 48 atoms whose images lie 11.2 Å apart. There, at one mean-value k-point, away from Γ, VASP relaxed ten defect structures with PBEsol, and then, with r²SCAN+rVV10, the best at each charge that the defect held. A relaxation stops, often at its first step in the second functional, once it is predicted to gain under 4 meV more in the first or 8 meV in the second, and that gain is counted. One that runs out of steps may have up to 50 meV left. The size correction (after Kumagai and Oba) uses a static permittivity of 9.8 to 9.9 by axis.", "Only its likeliest places were calculated, so a lower one may have been missed. Only the nearest neighbours are listed, so longer bonds may be left out.", "The remaining notes are on the crystal's structure and ground state.", "The gap in r²SCAN+rVV10 is typically 20 to 30% too narrow, by our tests.", "With spin–orbit coupling a gap in r²SCAN+rVV10 is usually too narrow, so it needn't be nearer the real one than the gap without."], "caution": "Some of these results are doubtful; see the notes after them.", "values": {"host_band_gap_eV": 2.78, "stable_charges": [1, -1], "transition_levels": [{"charges": "+1/-1", "above_valence_band_eV": 0.93, "below_conduction_band_eV": 1.85}]}, "structure": {"cell": {"a": 5.972, "c": 11.918}, "sites": [["Zn", "2a", 0, 0, 0], ["Zn", "4d", 0, 0.5, 0.25], ["Be", "2b", 0, 0, 0.5], ["Te", "8i", 0.2368, 0.2368, 0.3802]], "relaxed_in": "r²SCAN+rVV10", "starting_structure": "a calculated one from the Alexandria database"}, "ground_state": {"method": "r²SCAN+rVV10", "program": "our DFT code", "energy_above_hull_meV_per_atom": 6, "magnetic_order": "none"}, "notes_on_the_results": {"notes": ["VASP then ran HSE06 on three of the defect's structures and on the perfect cell, with the atoms held. Those are the states that were stable in r²SCAN or might become so, and the hybrid hasn't tested any other charge. The valence-band top is the perfect cell's highest level, moved by r²SCAN's step from its k-point to the true top, and the gap of 2.8 eV is HSE06's by our DFT code. These values leave out spin–orbit coupling, which narrows the ground state's gap by 0.27 eV.", "As the Fermi level rises through the gap, the defect's charge goes from +1 to −1. (+1/−1) lies 0.93 eV above the valence-band top and 1.85 eV below the conduction-band bottom. It takes more than one electron at once (negative U), and there the charge 0 lies 0.70 eV higher.", "Counting from the valence-band top, the study from r²SCAN+rVV10's energies, in the same gap, has (+1/−1) at 0.84 eV.", "At a charge of +1, it has 1 Te at 1.70 Å and 1 Zn at 1.95 Å. At a charge of −1, it has 1 Be at 1.36 Å, and one Be atom has moved 1.2 Å towards it.", "HSE06 often makes so wide a gap too narrow, by a few tenths of an eV or, in the widest, by over 2 eV, so levels may lie further from one edge or both than is given, and one just inside the true gap may be missed."]}, "run_times": {"this_property": ["Our DFT code, r²SCAN single point, 2 runs (8 atoms): 8 s (200 k-points) and 13 s (75 k-points) on 4 vCPUs.", "Our DFT code, r²SCAN single point with band energies, 2 runs (8 atoms, 75 k-points): 8 s (bands at 25 k-points) and 21 s (bands at 49 k-points) on 4 vCPUs.", "Our DFT code, HSE06 single point with band energies (8 atoms, 75 k-points, bands at 4 k-points): 79 s on 16 vCPUs (AMD EPYC).", "Our DFT code, r²SCAN single point with band energies (8 atoms, 5×5×5 k-mesh, bands at 4 k-points): 10 s on 4 vCPUs (AMD EPYC).", "Our DFT code, r²SCAN DFPT Γ-point phonons, permittivity and Born charges with their ground state (8 atoms, 75 k-points, 7×7×7 k-mesh for the density and further k-points of its own for the field's response): 51 s on 16 vCPUs (AMD EPYC).", "pydefect, finite-size charge corrections, 12 runs: 2 s each on 4 vCPUs (AMD EPYC), summing to 24 s.", "Its runs, timed or not, include those on the perfect crystal, and the semilocal search for the defect's structures."]}}